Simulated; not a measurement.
{"formula": "MgBeSe2", "space_group": "Cm", "property": "lattice thermal conductivity", "of": {"temperature_K": 300}, "method": {"name": "the phonons' Boltzmann equation with three-phonon, four-phonon and isotope scattering, and wave-like tunnelling between branches, on forces from r²SCAN", "program": "The DFT code, phono3py 4.13 and FourPhonon 1.3, with our own scripts for the force constants", "known_error": "In our test of r²SCAN near 300 K on 44 crystals that are bonded in three dimensions, it lay typically 13% above single crystals' measured values and 50% above polycrystals', and one in ten was off by a factor of 2."}, "notes": ["Mg and Be are ordered here on sites with like surroundings, over which a real sample may mix them at random. The conductivity is the ordered model's. Scattering by disorder is left out, so the disordered alloy's may be several times lower, above all where it mixes unlike masses.", "The conductivity is a mean over directions, for the perfect lattice as it is at 0 K, whether or not that survives to this temperature.", "The force constants were fitted to the forces in 178 randomly displaced supercells, with Born charges found by perturbation theory with r²SCAN.", "The strongest bonds set the cubic forces' share, which says little of a loosely held atom.", "The carriers' medians are weighted by the heat that each mode carries, and that of the free path needn't be the product of the other two. These medians follow whichever modes still carry the heat, so more scattering can raise them.", "Branches are counted from the lowest at each wavevector.", "The phonons' mesh has 1,350 wavevectors, and a listed mode's share of the heat is that of all its equivalent wavevectors together. The modes nearest Γ also stand for the longer waves that the mesh misses, so their shares, and those of the lowest frequencies, depend on the mesh.", "The grains' walls are taken to scatter every phonon. The values by axis within one grain include tunnelling.", "An element's sites are numbered in the order in which the structure lists them.", "Wavevectors q are in the reciprocal axes of the conventional cell.", "The remaining notes are on the crystal's structure and ground state.", "The gap in r²SCAN is typically 20 to 30% too narrow, by our tests."], "structure": {"cell": {"a": 12.912, "b": 3.875, "c": 6.926, "beta": 99.02}, "sites": [["Mg", "2a", 0, 0, 0], ["Mg", "2a", 0.241, 0, 0.7266], ["Be", "2a", 0.4894, 0, 0.4793], ["Be", "2a", 0.748, 0, 0.2476], ["Se", "2a", 0.2002, 0, 0.0782], ["Se", "2a", 0.4404, 0, 0.7742], ["Se", "2a", 0.6658, 0, 0.5121], ["Se", "2a", 0.9247, 0, 0.323]], "relaxed_in": "r²SCAN", "starting_structure": "a calculated one from the Alexandria database"}, "values": {"conductivity_W_per_m_K": 18, "conductivity_by_axis_W_per_m_K": {"a": 16, "b": 21, "c": 17}, "principal_conductivities_W_per_m_K": [16, 17, 21], "isotopically_pure_conductivity_W_per_m_K": 20, "conductivity_in_100_nm_grains_W_per_m_K": 8.9, "conductivity_by_axis_within_one_100_nm_grain_W_per_m_K": {"a": 7.5, "b": 12, "c": 7.8}, "frequency_below_which_heat_is_carried_in_100_nm_grains_cm-1": {"50%": 81, "90%": 151}, "percent_of_heat_by_the_lowest_three_branches_in_100_nm_grains": 53, "lattice_thermal_diffusivity_mm2_per_s": 11, "isochoric_heat_capacity_MJ_per_m3_K": 1.68, "heat_carriers": {"median_free_path_nm": 100, "median_speed_km_per_s": 2.6, "median_lifetime_ps": 38, "percent_of_heat_capacity_that_carries_half_the_heat": 1.9}, "frequency_below_which_heat_is_carried_cm-1": {"50%": 59, "90%": 132}, "percent_of_heat_by_frequency_cm-1": {"0 to 20": 8, "20 to 40": 23, "40 to 60": 20, "60 to 80": 18, "80 to 100": 10, "100 to 120": 7, "120 to 140": 6, "140 to 160": 4, "over 160": 4}, "percent_of_heat_by_branch": {"1": 25, "2": 27, "3": 20, "4": 5, "5": 5, "6": 4, "7 to 24": 15}, "modes_that_carry_the_most_heat": [{"branch": 3, "at": "q = (0, 0, 1/9)", "equivalent_wavevectors": 2, "frequency_cm-1": 28, "speed_km_per_s": 5.3, "lifetime_ps": 150, "percent_of_heat": 1.6}, {"branch": 3, "at": "q = (1/5, 0, 0)", "equivalent_wavevectors": 2, "frequency_cm-1": 30, "speed_km_per_s": 5.6, "lifetime_ps": 140, "percent_of_heat": 1.5}, {"branch": 3, "at": "q = (0, 1/15, 0)", "equivalent_wavevectors": 2, "frequency_cm-1": 30, "speed_km_per_s": 5.2, "lifetime_ps": 140, "percent_of_heat": 1.5}, {"branch": 2, "at": "q = (0, 1/15, 1/9)", "equivalent_wavevectors": 4, "frequency_cm-1": 23, "speed_km_per_s": 3.8, "lifetime_ps": 150, "percent_of_heat": 1.4}, {"branch": 3, "at": "q = (1/5, 1/15, 0)", "equivalent_wavevectors": 4, "frequency_cm-1": 39, "speed_km_per_s": 5.0, "lifetime_ps": 85, "percent_of_heat": 1.4}, {"branch": 1, "at": "q = (0, 0, 1/9)", "equivalent_wavevectors": 2, "frequency_cm-1": 15, "speed_km_per_s": 2.9, "lifetime_ps": 430, "percent_of_heat": 1.3}, {"branch": 3, "at": "q = (0, 1/15, 1/9)", "equivalent_wavevectors": 4, "frequency_cm-1": 42, "speed_km_per_s": 5.3, "lifetime_ps": 70, "percent_of_heat": 1.2}, {"branch": 2, "at": "q = (1/5, 0, 0)", "equivalent_wavevectors": 2, "frequency_cm-1": 15, "speed_km_per_s": 2.9, "lifetime_ps": 410, "percent_of_heat": 1.2}], "heat_capacity_weighted_anharmonic_linewidth_percent_of_frequency": 0.74, "cubic_forces_at_classical_thermal_displacements_percent_of_harmonic": 19, "four_phonon_percent_of_heat_carrying_phonons_scattering": 8, "tunnelling_percent_of_conductivity": 0}, "ground_state": {"method": "r²SCAN", "program": "dft", "energy_above_hull_meV_per_atom": 60, "magnetic_order": "none"}, "notes_on_the_results": {"notes": ["The direction of the lowest principal value lies 35° from the normal to b and c.", "The conductivity would be 10% higher without four-phonon scattering, and 2% lower in the relaxation-time approximation.", "Our own correction for the longest sound waves, which phono3py's mesh samples poorly, gives 9% of the conductivity.", "By the fitted force constants, the lowest optical mode at Γ is 63 cm⁻¹, moving the atoms mostly along b, with 78% of its kinetic energy on Se (45% on Se2 and 24% on Se3) and 21% on Mg (14% on Mg1); and the lowest mode of the waves that double the cell, at q = (0, 0, 1/2), is 51 cm⁻¹, moving the atoms mostly along b, with 83% of its kinetic energy on Se (31% on Se3 and 22% on Se4) and 12% on Mg. A mode can be low because its atoms are heavy, so these shares needn't show which atom is held most loosely.", "A separate calculation of its harmonic spectrum, by frozen waves, found no imaginary mode at its own wavevectors."]}, "run_times": {"this_property": ["Drawing of randomly displaced supercells: 1 s on 4 vCPUs (AMD EPYC).", "r²SCAN single point, 90 runs: from 6 s (40 atoms, 10 k-points) to 19 s (40 atoms, 3×3×3 k-mesh) on 16 vCPUs (AMD EPYC), summing to 15 min.", "r²SCAN single point, 92 runs: from 12 s (24 atoms, 2×2×2 k-mesh) to 30 s (32 atoms, 12 k-points) on 4 vCPUs (AMD EPYC), summing to 30 min.", "r²SCAN DFPT permittivity and Born charges with their ground state (8 atoms, 60 k-points, further k-points of its own for the field's response): 13 s on 16 vCPUs (AMD EPYC).", "phono3py and FourPhonon, phonon Boltzmann transport with three-phonon scattering and randomly sampled four-phonon processes, after a fit of force constants to given forces (8 atoms, 1,350 three-phonon q-points): 5.0 min on 16 vCPUs (Intel Xeon).", "Together these used 7.4 vCPU-hours."]}}